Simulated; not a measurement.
{"formula": "SrAg2SiSe2S2", "space_group": "C2", "property": "elastic stiffness", "method": {"name": "r²SCAN, from the stresses under strains of about 1% with the atoms relaxed, at 0 K", "program": "dft", "known_error": "In our tests of r²SCAN on semiconductors and insulators without moments, the bulk modulus was typically 6% from the measured one (167 crystals), and the shear modulus 4%, mostly too high (57)."}, "notes": ["The constants are the independent ones, in Voigt's notation, with x along a and y in the plane of a and b.", "The first three moduli are a polycrystal's, as Hill's means of Reuss's and Voigt's bounds, and they give the sound speeds and the Debye temperature. The hydrostatic bulk modulus is a single crystal's, in the limit of zero pressure. The minimum conductivity is Cahill's estimate of what vibrations alone would carry in the same solid fully disordered, at high temperature, and isn't the crystal's.", "An elastically stable crystal can still have unstable vibrations.", "The remaining notes are on the crystal's structure and ground state.", "r²SCAN puts Cu's and Ag's filled d levels too high, so such a compound's gap is typically 0.6 to 1.1 eV too narrow, and can close."], "values": {"bulk_modulus_GPa": 45.7, "shear_modulus_GPa": 17.0, "young_modulus_GPa": 45.4, "poisson_ratio": 0.33, "elastically_stable": true, "elastic_constants_GPa": {"C11": 79.2, "C12": 38.2, "C13": 38.7, "C22": 52.2, "C23": 37.5, "C33": 77.0, "C44": 17.7, "C55": 19.8, "C66": 20.3, "C15": -12.4, "C25": -5.3, "C35": -11.0, "C46": 0.1}, "density_g_per_cm3": 4.87, "hydrostatic_bulk_modulus_GPa": 42.9, "bulk_modulus_bounds_GPa": [42.9, 48.6], "shear_modulus_bounds_GPa": [16.2, 17.8], "universal_anisotropy_index": 0.62, "bulk_over_shear_modulus": 2.69, "young_moduli_along_x_y_z_GPa": [46.1, 27.4, 46.0], "linear_compressibilities_along_x_y_z_per_TPa": [5.61, 11.9, 5.79], "longitudinal_sound_speed_km_per_s": 3.75, "transverse_sound_speed_km_per_s": 1.87, "mean_sound_speed_km_per_s": 2.1, "debye_temperature_K": 218, "minimum_lattice_thermal_conductivity_W_per_m_K": 0.51}, "structure": {"cell": {"a": 10.327, "b": 7.018, "c": 6.907, "beta": 131.11}, "sites": [["Ag", "4c", 0.1957, 0, 0.2095], ["Sr", "2a", 0, 0.4991, 0], ["Si", "2b", 0, 0.0152, 0.5], ["Se", "4c", 0.1589, 0.8165, 0.8476], ["S", "4c", 0.1607, 0.188, 0.4808]], "relaxed_in": "r²SCAN", "starting_structure": "a calculated one from the Open Quantum Materials Database"}, "ground_state": {"method": "r²SCAN", "program": "dft", "energy_above_hull_meV_per_atom": 22, "magnetic_order": "none"}, "run_times": {"this_property": ["r²SCAN relaxation in a fixed cell for the elastic constants, 9 runs (8 atoms, 294 k-points): from 21 s (4 steps) to 67 s (6 steps) on 16 vCPUs (AMD EPYC), summing to 6.2 min."]}}